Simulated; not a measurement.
{"material": "amorphous ZrO₂", "defect": "Cd in place of Zr", "method": "These results are calculated by density functional theory, in the hybrid HSE06 unless a key names another functional. The film is modelled by 6 periodic cells, with no surface, which were chosen from 12 for a low energy and a wide gap. First the learned potential PET-MAD-S 1.6 quenched them from the melt at about 70 K/ps, with springs to keep hot anions from pairing. r²SCAN then aged each by keeping whichever of over 100 local disturbances lowered it, and r²SCAN+rVV10 relaxed it to zero stress. Plain r²SCAN then relaxed its atoms once more. Each site is a random Zr atom of a cell. The film only relaxes about the defect, and isn't melted or annealed with it, so an impurity that was there during growth may be bonded otherwise. Our plane-wave PAW DFT code relaxed each charge at fixed volume and spin, first in r²SCAN (500 eV) from distorted starts and from the neighbouring charges' structures, and then in HSE06 (450 eV) from the best of those, at Γ. Spin–orbit coupling and zero-point motion are left out. Charged cells have Kumagai and Oba's correction, and vertical levels that of Gake et al., both in our own code, with the film's dielectric constants from perturbation theory in r²SCAN, at Γ in one to three of its cells.", "known_error": "In our tests, mostly on vacancies, H and main-group guests in oxides and nitrides, a site's thermodynamic level in HSE06 moved by 0.05 eV in VASP at the same structures (root mean square), by 0.2 in a cell four times as large, and by 0.2 with 60% more starts, which moved a mean of six sites by 0.1. Most hardly moved, and a few by 1 eV or more. Those starts moved HSE06's vertical levels by 0.4 eV, and formation energies in both HSE06 and r²SCAN by 0.2, apart from two sites in Si₃N₄. Where we compared them, HSE06's gaps of such cells lay from about 1.5 eV under measured ones (SiO₂ and AlN) to about 1 over (Nb₂O₅), so whether a level near an edge is in a real film's gap isn't settled.", "check_against_measurements": "In HSE06, eleven vertical levels in amorphous oxides were 0.9 eV from measured absorption, photoemission and detrapping energies (root mean square), which misses our bar of 0.6, though an absorption also has the attraction that these leave out. The error in a change was 1.2 eV, against 2.1 for predicting none. HSE06's thermodynamic levels in two silicate glasses failed against redox potentials in melts: under 80% of pairs were in order, and changes were worse than predicting none. A melt compensates each charge and these cells don't, and the errors follow the defect's charge, by about 1 eV for each unit.", "definitions": "A level is the Fermi level at which two relaxed charges are equal in energy, whatever barrier lies between them. A vertical level keeps the atoms of its first charge, and has no attraction between electron and hole. Each method's edges are its own highest filled and lowest empty levels of the same cell with nothing added. They can be tail states, and they and the film's own traps can lie on the miscoordinated atoms that a fast quench leaves. U is the level at which a charge gains an electron less that at which it loses one. It is given only at sites where every carrier is on or beside the defect, and the spin on the Cd changes in both steps with no bond between anions made or broken, so its mean needn't be the difference of the mean levels. A carrier counts as spread if under about half of it lies in a sphere of 15 atoms' volume. So small a cell can't hold a shallow, hydrogen-like state. A state with no unpaired electron is spin-restricted. Each method has its own state of each charge, which is the lowest that it found, except that one with a spread carrier has to be 0.7 eV lower to count, and one with a carrier trapped elsewhere 0.5 eV. Charges that weren't tried can be lower, as the film itself can trap further carriers. A bond is any contact within 0.45 Å of the covalent radii's sum that no third atom bridges at over 80°. Formation energies have the Fermi level at the method's own valence edge, and exchange atoms with hcp Cd and ω-Zr. They leave out what the glass itself gained, where undoing the defect shows a gain. If the Cd held all the change, its formal valence would be the charge plus 4. An atom's spin or share is that in its Voronoi cell.", "charges_tried": ["0", "−1", "−2"], "site": "2 of 6", "place_angstrom": [7.44, 0.43, 2.96], "bonds_of_the_Zr_that_was_there_in_r2scan": "O at 2.05, O at 2.07, O at 2.11, O at 2.14, O at 2.16, O at 2.17 Å", "the_host_cells_atoms_by_number_of_bonds_in_r2scan": {"O": {"2": 3, "3": 43, "4": 26}, "Zr": {"5": 1, "6": 15, "7": 16, "8": 4}}, "structure_before_relaxing_made_from_the_r2scan_host": {"lattice_angstrom": [[10.861, 0.151, -0.11], [0.15, 10.76, 0.045], [-0.113, 0.045, 11.464]], "positions_angstrom": {"O1": [0.73, 4.31, 7.29], "O2": [6.19, 6.11, 2.67], "O3": [8.78, 1.59, 7.95], "O4": [4.35, 8.71, 2.46], "O5": [4.2, 3.57, 3.59], "O6": [9.13, 3.8, 9.23], "O7": [7.6, 9.47, 9.8], "O8": [1.07, 7.69, 3.89], "O9": [5.86, 8.81, 6.15], "O10": [7.68, 1.45, 10.52], "O11": [7.83, 4.8, 4.19], "O12": [6.76, 4.52, 10.33], "O13": [4.13, 9.44, 11.27], "O14": [4.54, 1.29, 11.32], "O15": [1.92, 7.58, 10.97], "O16": [0.41, 2.26, 9.18], "O17": [2.06, 2.89, 0.31], "O18": [6.11, 3.83, 1.19], "O19": [1.89, 5.22, 5.14], "O20": [6.24, 3.5, 5.52], "O21": [0.19, 0.56, 0.43], "O22": [4.6, 7.07, 7.99], "O23": [7.41, 7.14, 4.8], "O24": [0.77, 10.2, 3.79], "O25": [3.66, 10.44, 4.67], "O26": [0.07, 10.2, 6.84], "O27": [3.08, 10.4, 7.68], "O28": [3.69, 4.33, 6.91], "O29": [3.76, 1.9, 5.94], "O30": [10.2, -0.07, 9.42], "O31": [2.92, 2.02, 8.66], "O32": [1.68, 2.32, 4.25], "O33": [6.6, 6.89, 9.81], "O34": [0.8, 1.76, 6.66], "O35": [5.22, 6.02, 5.3], "O36": [10.17, 5.62, 4.28], "O37": [10.24, 1.79, 2.98], "O38": [8.07, 9.63, 7.39], "O39": [2.84, 6.3, 2.16], "O40": [9.06, 10.29, 1.9], "O41": [8.75, 6.04, 10.92], "O42": [6.71, 9.46, 3.83], "O43": [2.85, 5.44, 9.22], "O44": [2.15, 10.86, 10.16], "O45": [7.63, 2.49, 3.04], "O46": [9.8, 7.99, 6.16], "O47": [0.65, 5.04, 10.47], "O48": [8.58, 4.92, 1.79], "O49": [0.96, 8.74, 9.03], "O50": [7.55, 6.92, 7.42], "O51": [1.6, 6.89, 7.17], "O52": [6.26, 4.65, 7.89], "O53": [5.37, 1.07, 2.92], "O54": [9.03, 4.99, 6.86], "O55": [10.57, 6.73, 1.85], "O56": [10.1, 6.87, 8.51], "O57": [10.09, 3.06, 0.39], "O58": [6.09, 0.96, 6.67], "O59": [9.24, 8.35, 3.64], "O60": [0.41, 4.04, 2.4], "O61": [6.71, 10.44, 1.16], "O62": [7.72, 7.58, 1.28], "O63": [10.16, 8.82, 0.2], "O64": [8.83, 10.87, 4.72], "O65": [4.8, 6.33, 11.43], "O66": [9.67, 2.81, 5.3], "O67": [4.3, 3.73, 10.22], "O68": [3.55, 7.81, 4.91], "O69": [1.77, 8.99, 1.58], "O70": [2.76, 0.76, 2.15], "O71": [5.67, 1.89, 8.96], "O72": [5.43, 10.08, 8.53], "Zr73": [6.92, 5.76, 0.53], "Zr74": [5.48, 7.71, 4.08], "Zr75": [2.1, 3.29, 6.04], "Zr76": [3.45, 6.35, 6.39], "Zr77": [9.7, 1.86, 10.3], "Zr78": [2.2, 3.52, 9.95], "Zr79": [5.98, 2.73, 10.94], "Zr80": [10.01, 8.99, 7.95], "Zr81": [4.66, 10.47, 6.44], "Zr82": [8.51, 6.56, 3.11], "Zr83": [-0.11, 6.03, 6.3], "Zr84": [0.94, 1.93, 1.68], "Zr85": [8.24, 5.58, 8.99], "Zr86": [4.92, 5.52, 9.45], "Zr87": [8.14, 9.26, 0.3], "Zr88": [8.09, 9.03, 5.37], "Zr89": [9.41, 3.56, 3.41], "Zr90": [4.7, 10.61, 1.38], "Zr91": [6.38, 8.25, 8.31], "Zr92": [7.22, 0.53, 8.55], "Zr93": [1.25, 6.65, 9.27], "Zr94": [5.25, 2.88, 7.09], "Zr95": [7.05, 5.39, 6.02], "Zr96": [2.51, 9.1, 3.61], "Zr97": [10.63, 8.91, 2.32], "Zr98": [10.33, 5.08, 0.46], "Zr99": [10.6, 0.93, 4.9], "Zr100": [3.9, 0.38, 9.58], "Zr101": [9.94, 3.18, 7.4], "Zr102": [0.9, 9.53, 11.03], "Zr103": [3.56, 7.54, 0.77], "Zr104": [1.12, 0.43, 8.23], "Zr105": [6.09, 3.96, 3.24], "Zr106": [1.28, 5.77, 3.23], "Zr107": [3.61, 1.68, 3.81], "Cd108": [7.44, 0.43, 2.96]}}, "gap_in_hse06_ev": 5.35, "gap_in_r2scan_ev": 4.2, "levels": [{"charges": "0/−1", "above_valence_edge_in_hse06_ev": 2.15, "below_conduction_edge_in_hse06_ev": 3.2, "above_valence_edge_in_r2scan_ev": 1.14, "notes_on_hse06": ["Here the spin changes on the atoms beside the Cd, and hardly on the Cd itself."]}, {"charges": "−1/−2", "above_valence_edge_in_hse06_ev": 1.31, "below_conduction_edge_in_hse06_ev": 4.04, "above_valence_edge_in_r2scan_ev": 0.64, "notes_on_hse06": ["Here the spin changes on the atoms beside the Cd, and hardly on the Cd itself."]}, {"charges": "0/−2", "above_valence_edge_in_hse06_ev": 1.73, "below_conduction_edge_in_hse06_ev": 3.62, "above_valence_edge_in_r2scan_ev": 0.89}], "vertical_levels": [{"from_charge": "−1", "to_charge": "−2", "above_valence_edge_in_hse06_ev": 2.71, "below_conduction_edge_in_hse06_ev": 2.64}, {"from_charge": "−2", "to_charge": "−1", "above_valence_edge_in_hse06_ev": 0.25, "below_conduction_edge_in_hse06_ev": 5.1}], "states_in_hse06": [{"charge": "0", "unpaired_electrons": 0, "carriers": "on or beside the defect", "lowest_of_the_charges_tried_at_fermi_levels": "below 1.73 eV", "formation_energy_in_r2scan_ev": 10.12, "bonds_of_the_added_Cd": "O at 2.12, O at 2.22, O at 2.23, O at 2.24, O at 2.32 Å", "new_bonds_between_anions": ["O40–O61 at 1.45 Å"], "other_minima": [{"uncorrected_energy_over_this_in_hse06_ev": 0.13, "unpaired_electrons": 0}, {"uncorrected_energy_over_this_in_hse06_ev": 1.0, "unpaired_electrons": 2}], "unpaired_electrons_tried_in_either_method": [0, 2], "starts": {"HSE06": 4, "r²SCAN": 18}, "largest_force_ev_per_angstrom": 0.018, "relaxed_positions_of_atoms_that_moved_over_0.15_angstrom": {"O2": [6.12, 6.0, 2.74], "O7": [8.13, 9.17, 9.42], "O10": [7.65, 1.51, 10.37], "O33": [6.58, 7.04, 9.86], "O38": [7.99, 9.77, 7.17], "O40": [7.93, 10.29, 1.05], "O41": [8.79, 6.28, 10.91], "O42": [6.59, 9.34, 3.86], "O49": [0.79, 8.69, 9.07], "O53": [5.32, 1.01, 2.73], "O59": [9.17, 8.47, 3.46], "O61": [6.64, 9.86, 0.56], "O62": [7.65, 7.39, 1.41], "O63": [10.12, 8.89, 0.38], "O64": [8.97, 10.84, 4.77], "O72": [5.56, 10.09, 8.67], "Zr73": [6.81, 5.67, 0.65], "Zr80": [9.86, 9.01, 7.98], "Zr87": [8.19, 8.6, -0.1], "Zr92": [7.22, 0.61, 8.41], "Zr97": [10.76, 8.73, 2.37]}}, {"charge": "−1", "unpaired_electrons": 1, "carriers": "on or beside the defect", "formation_energy_in_r2scan_ev": 11.26, "correction_included_in_hse06_ev": 0.09, "bonds_of_the_added_Cd": "O at 2.13, O at 2.25, O at 2.26, O at 2.30, O at 2.31, O at 2.42 Å", "atoms_with_most_spin": [{"atom": "O40", "spin": 0.81, "from_the_added_atom_angstrom": 2.3, "bonds": "Zr at 2.16, Zr at 2.23, Cd at 2.26 Å"}, {"atom": "O59", "spin": 0.11, "from_the_added_atom_angstrom": 3.3, "bonds": "Zr at 2.00, Zr at 2.04, Zr at 2.23 Å"}], "other_minima": [{"uncorrected_energy_over_this_in_hse06_ev": 0.26, "unpaired_electrons": 1}, {"uncorrected_energy_over_this_in_hse06_ev": 2.5, "unpaired_electrons": 1, "carriers": "some trapped elsewhere in the film"}], "unpaired_electrons_tried_in_either_method": [1], "starts": {"HSE06": 5, "r²SCAN": 12}, "largest_force_ev_per_angstrom": 0.04, "relaxed_positions_of_atoms_that_moved_over_0.15_angstrom": {"O32": [1.76, 2.47, 4.22], "O42": [6.59, 9.37, 3.91], "O45": [7.68, 2.63, 3.02], "O53": [5.28, 1.17, 2.78], "O59": [9.16, 8.45, 3.52], "O61": [6.7, 10.23, 1.08], "O64": [8.92, 10.83, 4.9]}}, {"charge": "−2", "unpaired_electrons": 0, "lowest_of_the_charges_tried_at_fermi_levels": "above 1.73 eV", "formation_energy_in_r2scan_ev": 11.9, "correction_included_in_hse06_ev": 0.34, "bonds_of_the_added_Cd": "O at 2.16, O at 2.17, O at 2.27, O at 2.30, O at 2.35 Å", "unpaired_electrons_tried_in_either_method": [0], "starts": {"HSE06": 2, "r²SCAN": 8}, "largest_force_ev_per_angstrom": 0.028, "relaxed_positions_of_atoms_that_moved_over_0.15_angstrom": {"O7": [8.01, 9.33, 9.58], "O9": [5.73, 8.79, 6.23], "O13": [3.87, 9.48, 11.26], "O32": [1.81, 2.5, 4.16], "O38": [7.97, 9.69, 7.26], "O40": [9.1, 10.14, 1.73], "O42": [6.62, 9.32, 3.88], "O53": [5.32, 1.06, 2.76], "O61": [6.59, 10.09, 0.8], "O63": [10.28, 8.73, 0.11], "O72": [5.5, 10.08, 8.68], "Zr80": [9.84, 9.01, 8.12], "Zr87": [8.22, 9.14, 0.21]}}]}